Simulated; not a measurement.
{"formula": "SrGe2", "space_group": "R-3m", "property": "plasma frequency and Fermi velocity", "method": {"name": "r²SCAN", "program": "The DFT code and BoltzTraP2 26.3.1", "known_error": "In our tests on 28 metals, its plasma frequencies missed the measured ones by 13% in the median and were mostly too high, most of all in the magnets Fe and FeSn, at 1.7 and 2.6 times the measured."}, "notes": ["BoltzTraP2 interpolated the bands from 264 irreducible k-points. The sums over the Fermi surface are at 300 K, without spin–orbit coupling. The plasma frequency is Drude's, unscreened. All electrons are taken to have one mean free path λ, which isn't calculated. Correlations that make electrons heavier are left out."], "structure": {"cell": {"a": 4.065, "c": 16.716}, "sites": [["Sr", "3a", 0, 0, 0], ["Ge", "6c", 0, 0, 0.1988]], "relaxed_in": "r²SCAN", "starting_structure": "a calculated one from the Alexandria database"}, "values": {"plasma_frequency_eV": 1.68, "rms_fermi_velocity_1e5_m_per_s": 4.56, "resistivity_times_mean_free_path_1e-16_ohm_m2": 92.7, "lowest_plasma_frequency_eV": 1.42, "highest_plasma_frequency_eV": 2.11, "resistivity_times_mean_free_path_along_best_axis_1e-16_ohm_m2": 71.6, "resistivity_times_mean_free_path_along_worst_axis_1e-16_ohm_m2": 109}, "ground_state": {"method": "r²SCAN", "program": "dft", "energy_above_hull_meV_per_atom": 37, "magnetic_order": "none"}, "notes_on_the_results": {"notes": ["The plasma frequency is 1.42 eV in the ab plane and 2.11 along c, with a root mean square of 1.68. On their own k-mesh, these sums have 0.14 states per eV and atom at the Fermi level.", "The resistivity times λ is 109 × 10⁻¹⁶ Ω m² in the ab plane and 71.6 along c, with a harmonic mean of 92.7.", "The remaining notes are on the crystal's structure and ground state.", "The crystal lies 37 meV per atom above another structure of this formula, a measured one (COD 7221212) in space group P-3m1."]}, "run_times": {"this_property": ["r²SCAN single point with band energies, 3 runs (3 atoms, 675 k-points): from 14 s (bands at 133 k-points) to 21 s (bands at 320 k-points) on 4 vCPUs (Intel Xeon), summing to 55 s.", "BoltzTraP2, band interpolation and Boltzmann transport, 2 runs (3 atoms, 2 bands): 5 s (133 irreducible k-points) and 6 s (264 irreducible k-points) on 4 vCPUs (Intel Xeon).", "Together these used 4.4 vCPU-minutes."]}}